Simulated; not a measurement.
{"formula": "CaAgScF6", "space_group": "P4_2nm", "property": "piezoelectric response", "method": {"name": "r²SCAN, from the Berry phases and stresses of strained cells, the Born charges and the vibrations at Γ, at 0 K", "program": "dft", "known_error": "In our tests of r²SCAN on three crystals like wurtzite, d₃₃ was 2 to 20% from the measured one, and a soft crystal's coefficients, or those whose electrons' and atoms' parts largely cancel, can be much further off."}, "notes": ["The coefficients are the independent ones of one domain, in Voigt's notation, with x along a and y in the plane of a and b. e is for a held strain, and d for a free crystal. Both change sign in the inverted crystal.", "The remaining notes are on the crystal's structure and ground state.", "r²SCAN puts Cu's and Ag's filled d levels too high, so such a compound's gap is typically 1 to 2 eV too narrow, and can close."], "caution": "Some of these results are doubtful; see the notes after them.", "values": {"largest_longitudinal_e_C_per_m2": 0.08, "largest_longitudinal_d_pC_per_N": 1.6, "largest_shear_d_pC_per_N": 2.1, "size_of_hydrostatic_d_pC_per_N": 0.3, "largest_longitudinal_g_mV_m_per_N": 28.0, "largest_thickness_coupling_k2_percent": 0.1, "largest_shear_thickness_coupling_k2_percent": 0.2, "largest_clamped_film_e31f_C_per_m2": 0.08, "largest_harvesting_figure_GPa": 0.12, "e_C_per_m2": {"e15": 0.0, "e31": -0.04, "e33": 0.08}, "d_pC_per_N": null, "elastic_constants_GPa": {"C11": 78.7, "C12": 65.1, "C13": 59.7, "C33": 119, "C44": 10.3, "C66": 54.7}}, "structure": {"cell": {"a": 5.17, "c": 10.36}, "sites": [["Ag", "2a", 0, 0, 0], ["Ca", "2a", 0, 0, 0.3291], ["Sc", "2a", 0, 0, 0.6652], ["F", "4c", 0.1759, 0.1759, 0.5127], ["F", "4c", 0.196, 0.196, 0.8029], ["F", "4c", 0.2245, 0.2245, 0.1786]], "relaxed_in": "r²SCAN", "starting_structure": "a calculated one from the Alexandria database"}, "ground_state": {"method": "r²SCAN", "program": "dft", "energy_above_hull_meV_per_atom": 41, "magnetic_order": "none"}, "notes_on_the_results": {"notes": ["Strain coefficients, for a free crystal, as calculated but too unsure to count: d₁₅ = −0.5, d₃₁ = −0.9 and d₃₃ = 1.6 pC/N.", "The longitudinal e is largest in size along c, at +0.08 C/m². Of that, +0.03 comes from the electrons with the atoms held, and +0.05 from the atoms' shifts.", "A plate's most nearly longitudinal thickness vibration has a coupling k² of up to 0.1%, with the plate's normal along c. Along it, the static permittivity with the cell held is 6.4, and the stiffness against stretching is 119 GPa. A shear thickness vibration's k² is up to 0.2%, with the normal along (x, y, z) = (0.56, 0.00, 0.83). Its motion is along (x, y, z) = (0.91, 0.00, −0.42), with an e of 0.04 C/m² in size and a stiffness at zero field of 16.3 GPa. The static permittivity along that normal is 6.8.", "In a film that its substrate holds in the plane, the transverse coefficient e₃₁,f, which is the charge on its faces for a stretch in the plane, is up to 0.08 C/m² in size, with the film's normal along (x, y, z) = (0.21, 0.21, 0.96). With that normal, e₃₁,f is −0.08 C/m² for a stretch along (x, y, z) = (0.71, −0.71, 0.00), against −0.04 for one across that. Of the −0.08, −0.03 comes from the electrons with the atoms held, and −0.05 from the atoms' shifts, to which the vibration at 263 cm⁻¹ (74% F and 23% Ca, by kinetic energy) gives −0.15. The harvesting figure e₃₁,f²/ε is up to 0.12 GPa, with the normal along (x, y, z) = (0.19, 0.19, 0.96), where the film's relative permittivity is 6.5.", "The strain coefficients d are too unsure to count one by one, since together they would change by more than a quarter with C₁₁, C₂₂, … C₆₆ each 1 GPa stiffer and the vibrations stiffer by their likely error. Most of that change comes from the vibrations, the lowest of which is at 28 cm⁻¹. The largest longitudinal d is less sensitive, and is 1.6 pC/N in size, with the field along c. A plate's largest voltage coefficient g is less sensitive, and is 28.0 mV m/N in size, with the field along c. The largest shear coefficient is less sensitive, and is 2.1 pC/N in size, with the field along any direction 34° from c. The hydrostatic coefficient, which is the polarisation that an equal pressure on all sides gives, is less sensitive, and is 0.3 pC/N in size. For a field along the polar axis, in whichever sense gives the larger result, the least of the three principal strain coefficients is −0.9 pC/N.", "No total e here reaches 0.1 C/m², and two programs' values can differ by 0.02 C/m², so e and the figures that follow from it are rough.", "The lowest vibration at Γ, at 28 cm⁻¹, is too near zero to tell whether the crystal would distort."]}, "run_times": {"this_property": ["r²SCAN DFPT Γ-point phonons, permittivity and Born charges with their ground state (18 atoms, 75 k-points, further k-points of its own for the field's response): 99 s on 16 vCPUs (Intel Xeon).", "r²SCAN single point with Berry-phase polarisation, 5 runs (18 atoms, 75 k-points): 17 to 29 s each on 4 vCPUs (Intel Xeon), summing to 2.0 min.", "Together these used 34 vCPU-minutes."]}}